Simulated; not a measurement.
{"formula": "Ni2Zn3Si", "space_group": "Fd-3m", "property": "phonon-limited electrical resistivity", "method": {"name": "Harmonic phonons and their coupling to the electrons by linear response in r²SCAN, without spin–orbit coupling, and then the Boltzmann equation, whose result our own script scales to the converged plasma energy", "program": "dft", "known_error": "In our tests it gave 0.35 to 1.6 times the measured resistivities of 37 compounds, and typically 0.85 times."}, "notes": ["The mesh of phonons stands for a supercell 15 Å wide. The electrons' smearing of 0.4 eV, with which the phonons were calculated, can hide a weak charge-density wave. For the sums over the Fermi surface, the phonons and their coupling were interpolated onto a much denser mesh.", "The wire is a square one along an edge of the cubic cell, whose walls scatter every electron diffusely. Wires in other directions may differ: in our two tests on cubic metals, they gave up to 7% more in NiAl, and about twice as much in ReO₃.", "In our tests on 20 superconductors, λ in r²SCAN was typically 1.5 times the value inferred from experiment."], "caution": "Some of these results are doubtful; see the notes after them.", "structure": {"origin_choice": 2, "cell": {"a": 10.591}, "sites": [["Ni", "32e", 0.2113, 0.2113, 0.2113], ["Zn", "48f", 0.4377, 0.125, 0.125], ["Si", "16c", 0, 0, 0]], "relaxed_in": "r²SCAN", "starting_structure": "a calculated one from the Materials Project"}, "values": {"resistivity_300K_microohm_cm": 14, "resistivity_rise_300K_percent_per_K": 0.37, "resistivity_77K_microohm_cm": 1.9, "resistivity_of_8nm_wire_along_best_of_three_axes_300K_microohm_cm": 28, "current_weighted_mean_free_path_300K_nm": 9.8, "drude_lifetime_300K_fs": 15, "electronic_thermal_conductivity_by_wiedemann_franz_300K_W_per_m_K": 54, "plasma_energy_eV": 4.9, "root_mean_square_fermi_speed_1e6_m_per_s": 0.63, "states_of_both_spins_at_fermi_level_per_eV_per_atom": 0.29, "electron_phonon_coupling_lambda": 0.28, "transport_electron_phonon_coupling": 0.29, "phonon_energy_below_which_half_of_the_transport_coupling_lies_meV": 18, "phonon_energy_below_which_half_of_the_resistivity_at_77K_lies_meV": 16}, "ground_state": {"method": "r²SCAN", "program": "dft", "energy_above_hull_meV_per_atom": 0, "magnetic_order": "none"}, "notes_on_the_results": {"notes": ["In μΩ cm, the resistivity is 1207 times the transport coupling, λ_tr, over the square of the plasma energy in eV, times 0.94 for how fully 300 K excites the phonons, and times 1.00 for the rest: the current favours the states that scatter least, and the bands change within kT of the Fermi level. The rise with temperature and the value at 77 K are by Ziman's formula, which at 77 K lay 10 to 80% above the full Boltzmann equation in our tests.", "The mean free path isn't scaled to the converged plasma energy, and its convergence with the mesh for the Fermi surface wasn't checked. With an eighth of the points on the mesh for the Fermi surface, the resistivity comes out 1% lower, and the wire's differs by 1%. The full mesh's density of states is within 3% of the converged one. The phonons' own mesh wasn't refined."]}, "run_times": {"this_property": ["r²SCAN single point, 2 runs (24 atoms): 9 s (3×3×3 k-mesh) and 25 s (7×7×7 k-mesh) on 4 vCPUs (AMD EPYC).", "r²SCAN relaxation (24 atoms, 5×5×5 k-mesh, 2 steps): 7 s on 16 vCPUs (AMD EPYC).", "r²SCAN DFPT electron–phonon coupling with its ground state, Boltzmann resistivity and Eliashberg equations (24 atoms, 4×4×4 k-mesh, 2×2×2 q-mesh, 12×12×12 fine k- and q-mesh): 32 min on 60 vCPUs (Intel Xeon).", "Together these used 32 vCPU-hours."]}}